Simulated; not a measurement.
{"formula": "CaP2S6", "space_group": "C2/c", "property": "infrared spectrum", "method": {"name": "r²SCAN, from the harmonic vibrations at Γ and the Born charges", "program": "dft", "known_error": "In our tests of r²SCAN on 200 measured infrared and Raman lines of 41 crystals, half of the frequencies were within 1.6% and nine in ten within 7%, soft ones worst, but no intensity was compared with a measurement."}, "notes": ["By symmetry, the optical modes are 13Ag + 14Bg, seen in Raman spectra alone; and 12Au + 12Bu, seen in infrared spectra alone.", "Only a few kinds of bond are examined in naming a mode's motion, so it may also stretch others.", "The lines are at their harmonic, transverse frequencies. Stability away from Γ wasn't calculated. Intensities are areas, averaged over directions and for a mole of the formula as it's written. A relative one has the largest as 100, and is null where symmetry forbids the line. Brackets give the direction of the field that is absorbed. Only the main shares of the kinetic energy are given.", "The remaining notes are on the crystal's structure and ground state.", "The gap in r²SCAN is typically 20 to 30% too narrow, by our tests."], "structure": {"cell": {"a": 12.207, "b": 12.173, "c": 5.93, "beta": 103.18}, "sites": [["Ca", "4e", 0, 0.1313, 0.25], ["P", "8f", 0.21, 0.4216, 0.2524], ["S", "8f", 0.1209, 0.0803, 0.6998], ["S", "8f", 0.134, 0.2908, 0.0971], ["S", "8f", 0.1469, 0.434, 0.5568]], "relaxed_in": "r²SCAN", "starting_structure": "a calculated one from the Alexandria database"}, "values": {"infrared_active_lines": 24, "strongest_line_cm-1": 627, "its_intensity_km_per_mol": 670, "total_intensity_km_per_mol": 3835, "highest_polar_longitudinal_frequency_cm-1": 660, "lines": [{"frequency_cm-1": 49, "symmetry": "Bg", "relative_intensity": null, "raman_active": true, "kinetic_energy": "S 46%, Ca 38%, P 17%"}, {"frequency_cm-1": 54, "symmetry": "Au (∥ b)", "relative_intensity": 2, "raman_active": false, "kinetic_energy": "S 87%"}, {"frequency_cm-1": 68, "symmetry": "Bu (⊥ b)", "relative_intensity": 7, "raman_active": false, "kinetic_energy": "S 49%, Ca 40%"}, {"frequency_cm-1": 71, "symmetry": "Ag", "relative_intensity": null, "raman_active": true, "kinetic_energy": "S 72%, P 28%"}, {"frequency_cm-1": 86, "symmetry": "Ag", "relative_intensity": null, "raman_active": true, "kinetic_energy": "S 96%"}, {"frequency_cm-1": 90, "symmetry": "Bu (⊥ b)", "relative_intensity": 0, "raman_active": false, "kinetic_energy": "S 99%"}, {"frequency_cm-1": 92, "symmetry": "Bg", "relative_intensity": null, "raman_active": true, "kinetic_energy": "S 97%"}, {"frequency_cm-1": 94, "symmetry": "Ag", "relative_intensity": null, "raman_active": true, "kinetic_energy": "S 50%, Ca 44%"}, {"frequency_cm-1": 97, "symmetry": "Bg", "relative_intensity": null, "raman_active": true, "kinetic_energy": "S 53%, Ca 34%"}, {"frequency_cm-1": 103, "symmetry": "Ag", "relative_intensity": null, "raman_active": true, "kinetic_energy": "S 76%, P 23%"}, {"frequency_cm-1": 118, "symmetry": "Bu (⊥ b)", "relative_intensity": 8, "raman_active": false, "kinetic_energy": "S 59%, Ca 37%"}, {"frequency_cm-1": 118, "symmetry": "Bg", "relative_intensity": null, "raman_active": true, "kinetic_energy": "S 55%, Ca 38%"}, {"frequency_cm-1": 125, "symmetry": "Au (∥ b)", "relative_intensity": 9, "raman_active": false, "kinetic_energy": "S 64%, Ca 30%"}, {"frequency_cm-1": 140, "symmetry": "Au (∥ b)", "relative_intensity": 3, "raman_active": false, "kinetic_energy": "S 90%"}, {"frequency_cm-1": 156, "symmetry": "Bg", "relative_intensity": null, "raman_active": true, "kinetic_energy": "S 78%"}, {"frequency_cm-1": 156, "symmetry": "Bu (⊥ b)", "relative_intensity": 23, "raman_active": false, "kinetic_energy": "S 56%, Ca 37%"}, {"frequency_cm-1": 172, "symmetry": "Ag", "relative_intensity": null, "raman_active": true, "kinetic_energy": "S 65%, Ca 23%"}, {"frequency_cm-1": 175, "symmetry": "Bu (⊥ b)", "relative_intensity": 3, "raman_active": false, "kinetic_energy": "S 89%"}, {"frequency_cm-1": 178, "symmetry": "Bg", "relative_intensity": null, "raman_active": true, "kinetic_energy": "S 72%, Ca 22%"}, {"frequency_cm-1": 180, "symmetry": "Au (∥ b)", "relative_intensity": 25, "raman_active": false, "kinetic_energy": "S 75%, Ca 21%"}, {"frequency_cm-1": 182, "symmetry": "Bg", "relative_intensity": null, "raman_active": true, "kinetic_energy": "S 65%, Ca 22%"}, {"frequency_cm-1": 189, "symmetry": "Au (∥ b)", "relative_intensity": 13, "raman_active": false, "kinetic_energy": "S 62%, Ca 19%, P 19%"}, {"frequency_cm-1": 192, "symmetry": "Ag", "relative_intensity": null, "raman_active": true, "kinetic_energy": "S 81%, Ca 17%"}, {"frequency_cm-1": 200, "symmetry": "Ag", "relative_intensity": null, "raman_active": true, "kinetic_energy": "S 86%"}, {"frequency_cm-1": 230, "symmetry": "Au (∥ b)", "relative_intensity": 0, "raman_active": false, "kinetic_energy": "S 78%, P 22%"}, {"frequency_cm-1": 230, "symmetry": "Bg", "relative_intensity": null, "raman_active": true, "kinetic_energy": "S 82%"}, {"frequency_cm-1": 236, "symmetry": "Bu (⊥ b)", "relative_intensity": 9, "raman_active": false, "kinetic_energy": "S 53%, Ca 31%, P 15%"}, {"frequency_cm-1": 245, "symmetry": "Au (∥ b)", "relative_intensity": 2, "raman_active": false, "kinetic_energy": "S 91%"}, {"frequency_cm-1": 252, "symmetry": "Bu (⊥ b)", "relative_intensity": 49, "raman_active": false, "kinetic_energy": "S 69%, Ca 16%"}, {"frequency_cm-1": 253, "symmetry": "Ag", "relative_intensity": null, "raman_active": true, "kinetic_energy": "S 72%, P 23%"}, {"frequency_cm-1": 259, "symmetry": "Ag", "relative_intensity": null, "raman_active": true, "kinetic_energy": "S 75%, P 24%"}, {"frequency_cm-1": 260, "symmetry": "Bg", "relative_intensity": null, "raman_active": true, "kinetic_energy": "S 66%, Ca 25%"}, {"frequency_cm-1": 261, "symmetry": "Bu (⊥ b)", "relative_intensity": 6, "raman_active": false, "kinetic_energy": "S 73%, P 20%"}, {"frequency_cm-1": 311, "symmetry": "Au (∥ b)", "relative_intensity": 2, "raman_active": false, "kinetic_energy": "S 79%, P 19%"}, {"frequency_cm-1": 312, "symmetry": "Bg", "relative_intensity": null, "raman_active": true, "kinetic_energy": "S 81%, P 17%"}, {"frequency_cm-1": 372, "symmetry": "Bu (⊥ b)", "relative_intensity": 55, "raman_active": false, "kinetic_energy": "S 70%, P 30%", "motion": "stretches P–S"}, {"frequency_cm-1": 373, "symmetry": "Ag", "relative_intensity": null, "raman_active": true, "kinetic_energy": "S 68%, P 32%", "motion": "stretches P–S"}, {"frequency_cm-1": 381, "symmetry": "Au (∥ b)", "relative_intensity": 7, "raman_active": false, "kinetic_energy": "S 82%, P 18%", "motion": "stretches P–S"}, {"frequency_cm-1": 384, "symmetry": "Bg", "relative_intensity": null, "raman_active": true, "kinetic_energy": "S 83%, P 16%", "motion": "stretches P–S"}, {"frequency_cm-1": 391, "symmetry": "Bu (⊥ b)", "relative_intensity": 74, "raman_active": false, "kinetic_energy": "S 76%, P 23%", "motion": "stretches P–S"}, {"frequency_cm-1": 392, "symmetry": "Ag", "relative_intensity": null, "raman_active": true, "kinetic_energy": "S 78%, P 22%", "motion": "stretches P–S"}, {"frequency_cm-1": 477, "symmetry": "Au (∥ b)", "relative_intensity": 5, "raman_active": false, "kinetic_energy": "P 64%, S 36%", "motion": "stretches P–S"}, {"frequency_cm-1": 481, "symmetry": "Bg", "relative_intensity": null, "raman_active": true, "kinetic_energy": "P 64%, S 36%", "motion": "stretches P–S"}, {"frequency_cm-1": 496, "symmetry": "Au (∥ b)", "relative_intensity": 41, "raman_active": false, "kinetic_energy": "S 52%, P 48%", "motion": "stretches P–S"}, {"frequency_cm-1": 498, "symmetry": "Bg", "relative_intensity": null, "raman_active": true, "kinetic_energy": "P 52%, S 48%", "motion": "stretches P–S"}, {"frequency_cm-1": 575, "symmetry": "Bu (⊥ b)", "relative_intensity": 63, "raman_active": false, "kinetic_energy": "P 62%, S 38%", "motion": "stretches P–S"}, {"frequency_cm-1": 585, "symmetry": "Ag", "relative_intensity": null, "raman_active": true, "kinetic_energy": "P 59%, S 41%", "motion": "stretches P–S"}, {"frequency_cm-1": 624, "symmetry": "Bg", "relative_intensity": null, "raman_active": true, "kinetic_energy": "P 61%, S 39%", "motion": "stretches P–S"}, {"frequency_cm-1": 627, "symmetry": "Bu (⊥ b)", "relative_intensity": 100, "raman_active": false, "kinetic_energy": "P 60%, S 39%", "motion": "stretches P–S"}, {"frequency_cm-1": 631, "symmetry": "Ag", "relative_intensity": null, "raman_active": true, "kinetic_energy": "P 61%, S 39%", "motion": "stretches P–S"}, {"frequency_cm-1": 636, "symmetry": "Au (∥ b)", "relative_intensity": 67, "raman_active": false, "kinetic_energy": "P 61%, S 39%", "motion": "stretches P–S"}]}, "ground_state": {"method": "r²SCAN", "program": "dft", "energy_above_hull_meV_per_atom": 90, "magnetic_order": "none"}, "notes_on_the_results": {"notes": ["The Born charges, as means over directions and each element's atoms, are 2.86 for Ca, 2.90 for P and −1.44 for S. A line's dipole needn't follow from the mean Born charges, since their principal values run from −2.74 to −0.60 for S."]}, "run_times": {"this_property": ["r²SCAN DFPT Γ-point phonons, permittivity and Born charges with their ground state (18 atoms, 40 k-points, further k-points of its own for the field's response): 52 s on 16 vCPUs (Intel Xeon)."]}}